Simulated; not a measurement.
{"material": "amorphous SiO₂/largely crystalline HfO₂ with an oxide layer of 50% C and 50% Sr", "family": "dipole layers between amorphous silica and largely crystalline hafnia", "design": {"dopant": "C", "codopant": "Sr", "share": 50}, "added_cations_1e14_per_cm2": {"C": 3.63, "Sr": 3.63}, "method": "Learned potentials made this structure. NEP89 quenched the two films, and PET-MAD relaxed them, and then, with every mass set to 25 u, melted the middle of the stack at 5000 K, held it at 3200 K for 4.5 ps, cooled it to 1400 K in 9 ps and then to 100 K, and relaxed it. r²SCAN at 500 eV (PAW, Γ point, dipole correction) then relaxed it for up to 12 steps, towards 0.12 eV/Å. Atoms tagged 0 stayed where the potentials put them, and those tagged 2 moved as one body. The undoped stacks' and crystalline oxides' values were calculated beforehand in the DFT code, with the same PAW files. A threshold shift is the vacuum step of a blank, which is the same stack with a layer of HfO₂, less this stack's. In trials with C alone, no chain of bonds joined the silica to the hafnia in 12 of 16 cells. The shift of such a cell is that of two separate faces with the oxide between them, and not of a bonded gate stack. About half of the carbon was free CO₂.", "check_against_measurements": "This method missed its check: for six elements, differences between mean shifts were 0.32 V off, where 0.25 was allowed and predicting no change gives 0.44. That supports a large change's direction, and not its size. The other quantities are unchecked. No measured shift was compared for C. Measured with Sr alone, in other stacks: the most negative of five caps of unknown dose (Kirsch et al., Applied Physics Letters, 2008), whose shifts were 0.25 to 0.6 V in size (Sivasubramani et al., VLSI Symposium 2007).", "limits": "There is no silicon channel, gate metal or fixed charge, and the layer was put at the interface by hand. The potentials have no explicit long-range electrostatics. PET-MAD's energies favour large dipoles more than r²SCAN's do, so it probably exaggerates differences between layers. The slab's free faces can set its gap. The melt's height is fixed by an assumed volume for each oxide, which the added thickness mostly repeats.", "note": "This is one small glass. Its step scatters from glass to glass by 0.6 to 1.2 V, depending on the layer, so only the mean of many is a prediction. A state's shares are as the DFT code divides it among the atoms, and another division would give other shares.", "zero_of_the_shifts": "The blank only adds HfO₂ to HfO₂, which should shift nothing, yet its vacuum step lies 0.26 ± 0.05 V from that of the stack with no layer, for an unknown cause. So the zero of these shifts is unsure by about that much, and those from the blank were mostly more negative than the measured ones.", "threshold_shift_of_all_cells_V": {"mean": -0.908, "standard_error": 0.102, "cells": 125, "mean_from_the_stack_with_no_layer": -0.639}, "r2SCAN": {"vacuum_step_hafnia_less_silica_eV": 1.584, "slab_gap_eV": 2.571, "highest_filled_state_shares": {"O": 0.95, "Si": 0.0, "Hf": 0.05, "C": 0.0, "Sr": 0.0}, "lowest_empty_state_shares": {"O": 0.68, "Si": 0.31, "Hf": 0.0, "C": 0.01, "Sr": 0.01}, "threshold_shift_V": -3.375, "largest_force_left_eV_per_angstrom": 0.533, "dopants": {"C": {"effective_coordination_number": 2.48, "oxygen_bond_angstrom": 1.225, "share_of_its_oxygens_on_Si": 0.0, "share_of_its_oxygens_on_Hf": 0.4}, "Sr": {"effective_coordination_number": 5.26, "oxygen_bond_angstrom": 2.524, "share_of_its_oxygens_on_Si": 0.04, "share_of_its_oxygens_on_Hf": 0.7}}, "Si_O_Si_bridges": 48, "oxygens_on_one_Si": 0, "O_O_bonds": 0}, "structure_from_the_learned_potentials": {"cell_angstrom": [10.5, 10.5, 30.0], "elements": "O O Si O Si O Si O O O O Si O Si O O Si O O O O O O Si O O O O Si O O O Si Si Si O O Si O O Si O Si O O Si Si O O Si O Si Si O Si Si O O O O O O O O O O O Si O O Si Si Hf O O Hf O Hf Hf O O O O O O Hf O Hf O O O O O Hf Hf O Hf Hf O O Hf Hf O O Hf Hf Hf O O Hf O Hf O O O O O O Hf Hf O O O Hf O Hf O O O O O O O O O O O O Hf O O O Hf Hf O O O O O O C O O Sr O Sr O C Sr C O C Sr O", "tags": "11100011000100101010111111001111011110100100110001010000101110011011010122222211221222221121222212211121121121211122221212121121112111112112112111111111111111111111", "positions_angstrom": [[2.669, 1.012, 12.637], [3.571, 5.551, 10.074], [0.607, 6.196, 11.03], [10.055, 2.446, 9.128], [4.059, 4.326, 6.178], [10.076, 6.903, 7.97], [3.434, 6.153, 11.554], [7.967, 1.31, 12.579], [9.13, 8.247, 6.092], [6.52, 6.773, 7.933], [8.006, 0.011, 6.024], [4.398, 8.836, 10.776], [5.602, 4.932, 6.112], [1.937, 6.441, 5.87], [1.166, 7.278, 9.939], [5.473, 0.71, 6.761], [6.356, 5.374, 12.067], [7.048, 4.171, 8.165], [7.308, 6.689, 12.415], [9.766, 10.467, 7.876], [8.939, 0.36, 10.324], [5.654, 8.076, 10.141], [3.605, 9.52, 9.536], [3.038, 0.544, 9.478], [4.852, 3.423, 9.477], [9.828, 6.872, 11.794], [3.003, 5.303, 5.332], [2.064, 6.485, 7.496], [8.951, 0.15, 11.913], [6.89, 3.974, 12.762], [2.09, 3.408, 9.508], [4.737, 5.58, 12.466], [3.913, 1.186, 6.605], [8.404, 7.62, 11.522], [6.396, 3.82, 9.596], [5.363, 1.886, 12.647], [1.893, 5.814, 12.002], [9.46, 9.825, 6.386], [7.043, 2.653, 10.545], [7.665, 1.368, 8.218], [1.809, 9.397, 6.128], [8.106, 7.717, 9.941], [6.841, 5.403, 7.11], [6.835, 9.361, 8.137], [8.437, 9.107, 12.223], [0.575, 3.306, 10.083], [6.793, 7.977, 8.992], [0.389, 10.054, 5.602], [3.007, 0.001, 5.895], [4.202, 0.939, 12.008], [3.948, 2.685, 5.886], [3.469, 4.198, 9.195], [1.074, 7.456, 8.331], [0.328, 6.162, 5.565], [9.141, 1.09, 8.892], [9.542, 6.713, 6.443], [9.965, 9.67, 18.672], [3.537, 4.511, 7.659], [4.002, 1.377, 10.48], [4.773, 9.918, 11.945], [0.051, 4.823, 10.345], [3.166, 1.264, 8.05], [1.465, 8.93, 7.691], [0.715, 2.591, 11.547], [3.528, 7.748, 11.571], [2.218, 7.992, 5.366], [0.008, 0.274, 12.427], [6.846, 2.428, 12.148], [8.254, 5.712, 6.33], [1.585, 0.517, 10.238], [6.946, 0.243, 7.267], [1.263, 1.073, 11.756], [9.847, 8.892, 24.23], [2.844, 2.395, 22.662], [8.092, 4.799, 24.657], [8.096, 0.985, 23.142], [9.842, 2.397, 22.659], [4.594, 0.985, 23.145], [2.936, 2.639, 20.429], [8.174, 1.228, 21.007], [2.844, 7.643, 22.645], [1.095, 10.037, 24.662], [4.675, 1.173, 21.022], [8.098, 10.041, 24.663], [9.846, 5.116, 22.842], [6.346, 8.894, 24.234], [6.344, 10.37, 22.853], [1.097, 6.231, 23.125], [6.172, 1.344, 18.779], [7.901, 6.602, 20.969], [4.592, 10.041, 24.668], [1.075, 9.35, 20.904], [9.85, 7.643, 22.642], [2.846, 3.648, 24.243], [6.345, 3.652, 24.238], [8.093, 2.355, 24.614], [4.854, 10.348, 19.21], [9.844, 3.65, 24.241], [9.847, 10.37, 22.846], [6.57, 4.963, 15.493], [3.138, 7.692, 17.277], [8.198, 5.508, 19.171], [4.597, 2.353, 24.618], [2.799, 4.11, 18.854], [6.099, 7.657, 20.552], [1.095, 0.984, 23.141], [9.889, 2.78, 20.446], [1.206, 6.45, 20.948], [1.095, 7.595, 24.601], [1.178, 5.343, 19.244], [1.096, 4.793, 24.658], [2.489, 8.028, 20.629], [2.958, 1.07, 19.061], [6.722, 9.305, 19.593], [6.345, 5.117, 22.837], [8.098, 7.601, 24.596], [6.34, 2.396, 22.658], [2.847, 5.114, 22.844], [4.527, 5.314, 19.089], [8.096, 6.234, 23.123], [1.213, 6.408, 17.421], [4.597, 4.798, 24.659], [7.91, 3.77, 20.312], [2.845, 8.892, 24.233], [1.128, 1.366, 21.033], [1.097, 0.186, 19.378], [1.091, 2.35, 24.615], [4.61, 6.297, 21.009], [9.93, 4.373, 19.004], [4.334, 8.906, 20.548], [6.347, 7.646, 22.644], [8.166, 5.628, 16.904], [6.401, 1.07, 15.78], [3.045, 6.732, 19.134], [9.582, 6.974, 18.954], [10.209, 1.649, 18.875], [4.599, 7.6, 24.596], [2.857, 7.057, 15.052], [6.458, 2.337, 20.518], [2.845, 10.368, 22.849], [1.894, 8.866, 18.545], [1.193, 3.771, 20.706], [4.596, 6.232, 23.124], [10.487, 8.095, 17.57], [4.428, 9.194, 17.614], [4.437, 2.29, 15.898], [6.293, 6.394, 18.997], [6.502, 5.196, 10.476], [1.568, 8.569, 15.937], [1.576, 3.347, 15.412], [7.091, 4.921, 16.661], [6.651, 4.216, 17.634], [0.703, 7.189, 14.38], [8.166, 0.307, 17.793], [4.3, 6.014, 17.147], [4.069, 4.911, 15.208], [10.101, 2.162, 15.693], [1.662, 7.589, 15.054], [8.751, 6.892, 14.853], [5.423, 1.682, 15.868], [9.065, 8.559, 16.32], [0.589, 2.752, 15.565], [9.157, 8.834, 20.731], [4.842, 3.63, 20.242]]}, "structure_after_r2SCAN": {"cell_angstrom": [10.5, 10.5, 30.0], "elements": "O O Si O Si O Si O O O O Si O Si O O Si O O O O O O Si O O O O Si O O O Si Si Si O O Si O O Si O Si O O Si Si O O Si O Si Si O Si Si O O O O O O O O O O O Si O O Si Si Hf O O Hf O Hf Hf O O O O O O Hf O Hf O O O O O Hf Hf O Hf Hf O O Hf Hf O O Hf Hf Hf O O Hf O Hf O O O O O O Hf Hf O O O Hf O Hf O O O O O O O O O O O O Hf O O O Hf Hf O O O O O O C O O Sr O Sr O C Sr C O C Sr O", "tags": "11100011000100101010111111001111011110100100110001010000101110011011010122222211221222221121222212211121121121211122221212121121112111112112112111111111111111111111", "positions_angstrom": [[2.69, 1.031, 12.616], [3.517, 5.549, 10.07], [0.613, 6.209, 11.032], [10.055, 2.446, 9.128], [4.059, 4.326, 6.178], [10.076, 6.903, 7.97], [3.426, 6.162, 11.562], [7.993, 1.334, 12.562], [9.13, 8.247, 6.092], [6.52, 6.773, 7.933], [8.006, 0.011, 6.024], [4.392, 8.84, 10.756], [5.602, 4.932, 6.112], [1.937, 6.441, 5.87], [1.168, 7.29, 9.927], [5.473, 0.71, 6.761], [6.346, 5.407, 12.115], [7.048, 4.171, 8.165], [7.296, 6.74, 12.363], [9.766, 10.467, 7.876], [8.936, 0.357, 10.314], [5.645, 8.076, 10.116], [3.62, 9.536, 9.503], [3.044, 0.555, 9.487], [4.859, 3.441, 9.474], [9.82, 6.877, 11.751], [3.003, 5.303, 5.332], [2.064, 6.485, 7.496], [8.964, 0.164, 11.915], [6.899, 3.994, 12.768], [2.091, 3.387, 9.474], [4.727, 5.614, 12.432], [3.913, 1.186, 6.605], [8.4, 7.627, 11.502], [6.402, 3.852, 9.622], [5.386, 1.893, 12.609], [1.879, 5.834, 12.021], [9.46, 9.825, 6.386], [7.06, 2.675, 10.542], [7.665, 1.368, 8.218], [1.809, 9.397, 6.128], [8.12, 7.752, 9.912], [6.841, 5.403, 7.11], [6.835, 9.361, 8.137], [8.444, 9.118, 12.211], [0.585, 3.308, 10.082], [6.793, 7.977, 8.992], [0.389, 10.054, 5.602], [3.007, 0.001, 5.895], [4.222, 0.948, 12.0], [3.948, 2.685, 5.886], [3.465, 4.196, 9.203], [1.074, 7.456, 8.331], [0.328, 6.162, 5.565], [9.141, 1.09, 8.892], [9.542, 6.713, 6.443], [10.113, 11.009, 18.155], [3.537, 4.511, 7.659], [4.015, 1.389, 10.467], [4.784, 9.926, 11.903], [0.082, 4.834, 10.319], [3.166, 1.264, 8.05], [1.465, 8.93, 7.691], [0.735, 2.598, 11.539], [3.498, 7.755, 11.504], [2.218, 7.992, 5.366], [0.017, 0.282, 12.406], [6.865, 2.455, 12.155], [8.254, 5.712, 6.33], [1.592, 0.529, 10.234], [6.946, 0.243, 7.267], [1.279, 1.076, 11.765], [10.022, 10.329, 23.812], [3.018, 3.831, 22.243], [8.267, 6.235, 24.238], [8.271, 2.421, 22.723], [10.016, 3.834, 22.24], [4.769, 2.421, 22.726], [3.127, 4.029, 20.001], [8.35, 2.656, 20.562], [3.019, 9.079, 22.226], [1.27, 11.473, 24.244], [4.831, 2.589, 20.586], [8.273, 11.478, 24.244], [10.02, 6.552, 22.424], [6.521, 10.33, 23.816], [6.519, 11.806, 22.434], [1.272, 7.667, 22.706], [6.316, 2.756, 18.366], [8.11, 8.072, 20.568], [4.767, 11.477, 24.249], [1.298, 10.714, 20.37], [10.025, 9.08, 22.224], [3.021, 5.085, 23.824], [6.52, 5.088, 23.819], [8.268, 3.792, 24.195], [4.982, 11.784, 18.753], [10.018, 5.086, 23.822], [10.022, 11.806, 22.428], [6.473, 5.972, 15.11], [3.294, 9.148, 16.761], [8.404, 6.901, 18.878], [4.771, 3.79, 24.2], [3.003, 5.535, 18.271], [6.283, 9.09, 20.136], [1.27, 2.42, 22.722], [10.082, 4.116, 20.014], [1.402, 7.842, 20.542], [1.27, 9.031, 24.182], [1.332, 6.755, 18.832], [1.27, 6.229, 24.24], [2.717, 9.386, 20.232], [3.133, 2.465, 18.611], [6.904, 10.69, 19.12], [6.52, 6.553, 22.418], [8.273, 9.037, 24.177], [6.515, 3.832, 22.239], [3.022, 6.55, 22.426], [4.704, 6.752, 18.69], [8.271, 7.67, 22.704], [1.394, 7.672, 16.954], [4.772, 6.234, 24.24], [8.045, 5.184, 19.904], [3.02, 10.328, 23.814], [1.26, 2.735, 20.568], [1.268, 1.552, 18.866], [1.266, 3.786, 24.196], [4.74, 7.78, 20.571], [10.101, 5.721, 18.621], [4.522, 10.339, 20.078], [6.522, 9.082, 22.225], [7.878, 6.314, 16.792], [6.557, 2.403, 15.371], [3.168, 8.18, 18.659], [9.88, 8.272, 18.552], [10.379, 3.017, 18.398], [4.774, 9.036, 24.177], [2.863, 8.069, 14.654], [6.6, 3.754, 20.112], [3.02, 11.804, 22.43], [2.021, 10.325, 17.899], [1.424, 5.15, 20.216], [4.77, 7.668, 22.705], [10.655, 9.406, 17.084], [4.577, 10.686, 17.105], [4.377, 3.217, 15.368], [6.514, 7.739, 18.632], [6.501, 5.214, 10.502], [1.585, 9.705, 15.345], [1.046, 4.418, 15.922], [6.71, 5.898, 16.358], [5.855, 5.421, 17.191], [0.673, 8.051, 14.109], [8.197, 1.548, 17.419], [4.553, 7.614, 16.76], [3.527, 5.83, 15.752], [9.449, 3.442, 15.763], [1.669, 8.572, 14.648], [8.673, 7.676, 14.828], [5.471, 2.816, 15.398], [9.087, 9.575, 15.945], [-0.001, 3.922, 15.913], [9.382, 10.271, 20.313], [4.955, 5.068, 19.894]]}, "run_times": ["melt and quench of 2 cells with the learned potential PET-MAD, 64 runs (164 atoms): 3,120 to 6,365 s each on 4 vCPUs (AMD EPYC, Intel Xeon).", "r²SCAN relaxation, 126 runs (164 atoms): 110 to 1,113 s each on 16 vCPUs (AMD EPYC, Intel Xeon).", "HSE06 single point, 4 runs (164 atoms): 417 to 576 s each on 16 vCPUs (AMD EPYC)."]}